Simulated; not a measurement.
{"formula": "LiFeGaF6", "space_group": "P4_2nm", "property": "orbital make-up of the electronic states", "method": {"name": "r²SCAN+U (U = 2.5 eV on Fe), with Löwdin's projections of the states", "program": "our DFT code", "known_error": "In our tests on eleven compounds of Cr to Ni, VASP's U, which acts on other orbitals than our DFT code's, gave the d states 1 to 9 points more of the valence edge, in one made the lowest empty state another band's, and moved the d states' centre up by up to 0.4 eV and the anion's p down by up to 0.6 in the five where those were compared, while another choice of orbitals often changes a share by 10 to 60% of itself."}, "notes": ["Our DFT code projects the states on free atoms' orbitals, made orthogonal by Löwdin's method, and our own script averages over energy, so counts and shares are approximate.", "A shell's centre is the mean energy of the middle 80% of its filled states, over all its element's atoms, and its marks are the means around their 10% and 90% points. Its count includes its share of the bonds, so a formally empty shell has one too.", "What a shell has below the lowest energy that is counted, as in the 2s bands of N, O and F, is left out, so its count can be short.", "Energies are from the valence-band top, and states are counted down to −12 eV, or −17 for Ga 4s. A shell may have gaps between its marks, so its centre is a mean and needn't be a level. Weight in a distant band can pull a mark far out, and the centre too.", "The U lowers the filled states of the shell that it acts on and raises the empty ones, so these figures depend on its size.", "The shares of the highest filled and the lowest empty state are means over any states that are degenerate with them. Those within 0.3 eV can differ, since a flatter band nearby can outweigh that state.", "The remaining notes are on the crystal's structure and ground state.", "In our tests on five chlorides and bromides, the gap in r²SCAN with a U was up to 1.5 eV too narrow. We have tested no fluoride, whose gap may be several eV too narrow.", "r²SCAN+U can choose the wrong magnetic order, or give one to a crystal that really has none."], "caution": "Some of these results are doubtful; see the notes after them.", "values": {"filled_shells": {"Fe 3d": {"electrons_per_atom": 6.1, "centre_eV": -3.22, "lower_mark_eV": -6.4, "upper_mark_eV": -0.3}, "Ga 4s": {"electrons_per_atom": 0.4, "centre_eV": -8.61, "lower_mark_eV": -8.8, "upper_mark_eV": -7.3}, "Ga 4p": {"electrons_per_atom": 0.5, "centre_eV": -6.65, "lower_mark_eV": -7.4, "upper_mark_eV": -5.1}, "F 2p": {"electrons_per_atom": 5.7, "centre_eV": -5.23, "lower_mark_eV": -7.2, "upper_mark_eV": -3.9}}, "shares_within_0.3_eV_of_the_valence_band_top_percent": {"Fe 3d": 95, "F 2p": 4, "the rest": 1}, "shares_within_0.3_eV_of_the_conduction_band_bottom_percent": {"Ga 4s": 22, "Fe 3d": 12, "F 2p": 7, "Ga 4p": 1, "the rest": 58}, "shares_of_the_highest_filled_state_percent": {"Fe 3d": 94, "F 2p": 5, "the rest": 1}, "shares_of_the_lowest_empty_state_percent": {"Ga 4s": 24, "F 2p": 6, "the rest": 70}}, "structure": {"cell": {"a": 4.63, "c": 9.223}, "sites": [["Li", "2a", 0, 0, 0], ["Fe", "2a", 0, 0, 0.3293], ["Ga", "2a", 0, 0, 0.6626], ["F", "4c", 0.1915, 0.1915, 0.8191], ["F", "4c", 0.1954, 0.1954, 0.5103], ["F", "4c", 0.2122, 0.2122, 0.1596]], "relaxed_in": "r²SCAN+U (U = 2.5 eV on Fe)", "starting_structure": "a calculated one from the Alexandria database"}, "ground_state": {"method": "r²SCAN+U", "program": "our DFT code", "energy_above_hull_meV_per_atom": 0, "magnetic_order": "antiferromagnetic", "kind_of_order_is_decided_in_this_method": false}, "notes_on_the_results": {"notes": ["The rest of the states lies in shells that aren't named, such as most elements' outer s, or in no orbital, as between the atoms. At the conduction-band bottom it is so large that the named shells are a poor description. Most metals' empty p shells aren't projected on, so their neighbours' counts and shares take in part of that weight.", "The remaining notes are on the crystal's structure and ground state.", "The magnetic order is undecided, since the lowest states are too close to rank with confidence.", "The gap depends on the order: in r²SCAN+U and on the same k-points, another state, with a net moment of 4.0 μB per formula unit, has a gap that is 0.17 eV narrower.", "The electrons with a U may settle in several states, and this is the lowest that a search found in this cell."]}, "run_times": {"this_property": ["Our DFT code, r²SCAN+U single point with density of states (36 atoms, 54 k-points, 432-point k-mesh for the density of states, spin-polarised): 4.0 min on 16 vCPUs (AMD EPYC)."]}}